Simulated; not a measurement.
{"property": "XPS core-level shifts at a defect", "host": "β-Ga₂O₃", "formula": "Ga2O3", "space_group": "C2/m", "defect": "C on a site of O next to C on a site of O", "symbol": "C_O–C_O(-2)", "charge": -2, "series": ["Core-level shifts of C in β-Ga₂O₃", "Core-level shifts of the host's atoms around a guest on a site of O next to C on a site of O in β-Ga₂O₃"], "method": "Every value is calculated by DFT, and not measured, in the plane-wave PAW program VASP 6.6.1. The cell has 170 sites, on a lattice from r²SCAN in our DFT code, with one mean-value k-point, a cutoff of 410 eV, a finer grid for the density than usual and the PAW files C, Ga_d_GW and O. The start is the lowest state of this charge in an earlier search of many sites, shapes and spins, in r²SCAN and HSE06. Its relaxation is in the meta-GGA r²SCAN, as a closed shell. That state's bonds, charges and core levels are used to choose at most three atoms, within 5.5 Å of the defect. On that structure, r²SCAN, the screened hybrid HSE06 and the GGA PBEsol give each one's binding energy as the difference of two total energies (ΔSCF), without and with a whole core hole. Its electron leaves the cell, the valence electrons relax, and the atoms and the other core electrons are held. The hole has no spin, and there is no spin–orbit coupling. Such an energy holds a constant of the PAW file, so only its shift is given, from a reference in the same supercell. Our own code aligns each cell with the perfect one by its far atoms' core levels, and takes out the potential of a charged defect's images, as Kumagai and Oba's point charges (Phys. Rev. B 89, 195205) in the crystal's calculated static permittivity. Bader charges are from critic2, with the smooth valence density summed in the whole density's basins, so they can differ from all-electron ones. The warm-ups start from neutral atoms' density, which in a charged cell draws a harmless warning from VASP's mixer (BRMIX).", "definitions": "A positive shift is to a higher binding energy. It's that between two peaks of one sample, with one Fermi level, in the limit of few defects. A defect that moves the Fermi level also moves all the peaks together, which isn't counted. A charged defect's own potential is counted, with no screening by free carriers or by a nearby defect of the other sign. The initial-state part is from the Kohn–Sham core level in the ground state, and the screening part is the rest, which is negative where the electrons screen the hole better than at the reference. The final state is the one that an SCF with a closed shell reached, and there are no satellites, widths or intensities. Few atoms lie beside a dilute defect, so a shift doesn't show that its peak could be seen. A small v is a vacancy.", "lab_check": "This method missed its lab check, whose mark was a mean miss of 25%. On 36 shifts of a host's atom with one or two known bonds changed, r²SCAN's mean miss was 0.63 eV, or 56% of the measured shifts' mean size (59% in HSE06 and 52% in PBEsol). Of the 34 that were measured at 0.3 eV or more, it gave 33 the right sign and 1 almost no shift, but it gave the smaller shift of Si–H in silicon the wrong sign. All are lines of O, C, Si, Ge or As, so no metal's line was checked, and none was measured at a lone defect in a bulk crystal. They are of the same bond at a surface, at an interface or in a film, where its strain, screening and charge differ. Our shift was too large in 13 of the 14 where our defect was charged (mostly O–H), and too small in 15 of the 22 where it was neutral. On 6 shifts between two forms of a guest, mostly in heavily doped or implanted samples, r²SCAN's mean miss was 2.55 eV (89%), with every sign right. Most of that miss is from two shifts in SiO₂ between forms of opposite charge, which it made about 2.5 times too large.", "known_error": "In our tests in r²SCAN, a cell about twice as large moved 35 shifts at 16 charged defects by a mean 0.02 eV (1.5% of their mean size) and at most 0.08, and 12 shifts at 6 neutral ones by a mean 0.04 eV (6%) and at most 0.15, at a deep defect in silicon. A cutoff of 600 eV with harder PAW files for the light elements moved 20 shifts by a mean 0.01 eV (0.7%). Like atoms' core levels in the perfect cells differ by up to 0.04 eV, and mostly by under 0.01, so a shift of under 0.1 eV means little. Searching 61 defects again, with three times the random moves, found a lower state at 7 of their 183 stable charges (4%).", "lines": [{"line": "C 1s", "atom": "C1", "which": "the defect's own C", "neighbours_in_r²SCAN": "1 C at 1.58 Å and 3 Ga at 1.91 to 1.96 Å", "Bader_charge_in_r²SCAN_e": -1.08, "against": "the line of C_i(+4) in the same crystal", "note": "With the hole in the reference the lowest empty level lies only 0.03 eV in r²SCAN above the highest filled one, at this k-point, and the far atoms feel only part of the charge that they do of a hole in the perfect crystal (50% in r²SCAN). So some charge may have fallen towards that hole, or another final state may lie close by, and this shift is less sure.", "shift_eV": {"r²SCAN": -10.53, "HSE06": -11.06}, "no_value": {"PBEsol": "Its reference gave no value. With the core hole, the far atoms feel about half of the usual charge or less, by a rough test of ours. So unless a filled defect level is only polarised, the valence band may have given the defect much of an electron, leaving a hole spread over the cell, whose energy this cell can't give."}, "agreement_between_methods": "The two methods agree on the sign. They span 0.53 eV, or 5% of their mean size.", "parts_in_r²SCAN_eV": {"initial_state": -9.43, "screening": -1.1}, "alignment_and_images_included_in_r²SCAN_eV": -1.79, "reference_sites_in_r²SCAN": [{"neighbours": "3 O at 1.29 to 1.30 Å", "Bader_charge_e": 2.3}]}, {"line": "Ga 2p", "atom": "Ga7", "which": "the Ga whose bonds the defect changes most, or one of several such, which is on or near a site of its own, 2.0 Å from the nearest part of the defect", "neighbours_in_r²SCAN": "1 C at 1.96 Å and 5 O at 1.99 to 2.28 Å", "Bader_charge_in_r²SCAN_e": 1.74, "against": "the line of Ga on the same kind of site in the perfect crystal", "shift_eV": {"r²SCAN": -1.26, "HSE06": -1.31, "PBEsol": -1.21}, "shift_from_the_mean_line_of_all_its_sites_eV": {"r²SCAN": -1.31, "HSE06": -1.35, "PBEsol": -1.28}, "agreement_between_methods": "The three methods agree on the sign. They span 0.10 eV, or 8% of their mean size.", "parts_in_r²SCAN_eV": {"initial_state": -0.92, "screening": -0.34}, "alignment_and_images_included_in_r²SCAN_eV": -0.56, "reference_sites_in_r²SCAN": [{"share": 0.5, "neighbours": "4 O at 1.84 to 1.87 Å", "Bader_charge_e": 1.91, "shift_from_the_mean_eV": 0.04}, {"is_this_atom's": true, "share": 0.5, "neighbours": "6 O at 1.94 to 2.08 Å", "Bader_charge_e": 2.0, "shift_from_the_mean_eV": -0.04}]}, {"line": "O 1s", "atom": "O9", "which": "of the O at and around the defect, the one with the largest initial-state shift, which is on or near a site of its own, 2.8 Å from the nearest part of the defect", "neighbours_in_r²SCAN": "4 Ga at 1.89 to 2.28 Å", "Bader_charge_in_r²SCAN_e": -1.32, "against": "the line of O on the same kind of site in the perfect crystal", "shift_eV": {"r²SCAN": -1.28, "HSE06": -1.3, "PBEsol": -1.22}, "shift_from_the_mean_line_of_all_its_sites_eV": {"r²SCAN": -1.18, "HSE06": -1.2, "PBEsol": -1.11}, "agreement_between_methods": "The three methods agree on the sign. They span 0.08 eV, or 6% of their mean size.", "parts_in_r²SCAN_eV": {"initial_state": -1.3, "screening": 0.02}, "alignment_and_images_included_in_r²SCAN_eV": -0.55, "reference_sites_in_r²SCAN": [{"is_this_atom's": true, "share": 0.33, "neighbours": "4 Ga at 1.87 to 2.08 Å", "Bader_charge_e": -1.31, "shift_from_the_mean_eV": 0.1}, {"share": 0.33, "neighbours": "3 Ga at 1.84 to 1.94 Å", "Bader_charge_e": -1.3, "shift_from_the_mean_eV": 0.12}, {"share": 0.33, "neighbours": "3 Ga at 1.84 to 1.94 Å", "Bader_charge_e": -1.3, "shift_from_the_mean_eV": -0.22}]}], "structure_in_r²SCAN": {"shape": "One C lies 0.62 Å from a 3-fold site of O, with 1 C at 1.58 Å and 3 Ga at 1.91 to 1.96 Å. One C lies 0.62 Å from a 3-fold site of O, with 1 C at 1.58 Å and 3 Ga at 1.92 to 1.96 Å. Those two atoms are 1.58 Å apart. The site of O that holds C is of kind 2 of 3, which has 3 Ga at 1.84 to 1.94 Å in the perfect crystal. The site of O that holds C is of kind 2 of 3, which has 3 Ga at 1.84 to 1.94 Å in the perfect crystal.", "largest_force_eV_per_Å": 0.03, "triplet_above_the_closed_shell_at_this_structure_and_k_point_eV": 2.02, "nearest_and_most_shifted_atoms": {"columns": "atom, x, y and z (Å from the defect's middle), Bader charge (e), and initial-state shift (eV; C 1s, Ga 2p and O 1s) from its own site in the perfect crystal, or for one of the defect's own atoms from its reference", "rows": ["C1 0.210 0.001 -0.761 -1.08 -9.43", "C2 -0.210 0.000 0.761 -1.08 -9.43", "Ga3 -0.638 1.502 -1.594 +1.65 -1.25", "Ga4 -0.646 -1.496 -1.594 +1.65 -1.24", "Ga5 0.641 -1.500 1.595 +1.65 -1.25", "Ga6 0.648 1.497 1.593 +1.65 -1.24", "Ga7 2.146 0.002 -1.040 +1.74 -0.92", "Ga8 -2.146 0.000 1.043 +1.74 -0.92", "O9 -2.119 1.741 -0.436 -1.32 -1.30", "O10 2.121 -1.741 0.435 -1.32 -1.30", "O11 -2.126 -1.738 -0.434 -1.32 -1.29", "O12 2.128 1.739 0.433 -1.32 -1.29", "O13 0.316 -3.099 -1.393 -1.31 -0.89", "O14 -0.314 3.100 1.391 -1.31 -0.89", "O15 -0.327 -3.101 1.395 -1.31 -0.89", "O16 0.329 3.103 -1.395 -1.31 -0.89"]}, "references": {"C_i(+4)": "One C lies between the sites, with 3 O at 1.29 to 1.30 Å. Of the host's other atoms, these have drawn apart: Ga–O from 1.94 to 2.81 Å and Ga–O from 1.94 to 2.80 Å."}, "primitive_cell_Å": ["0.0000 3.0398 0.0000", "-1.3888 0.0000 5.6410", "6.1283 -1.5199 0.0022"], "supercell_matrix": [[-2, -2, -1], [-4, 1, 0], [1, -1, -2]], "nearest_image_Å": 12.6}, "run_times": ["r²SCAN relaxation in VASP, with core levels and a triplet's single point, 2 runs (170 to 171 atoms): 1,993 to 2,735 s each on 16 vCPUs (AMD EPYC).", "r²SCAN relaxation of the perfect cell in VASP, with core levels (170 atoms): 1,010 s on 16 vCPUs (AMD EPYC).", "r²SCAN single point in VASP, and its Bader charges in critic2, 3 runs (170 to 171 atoms): 541 to 634 s each on 16 vCPUs (AMD EPYC).", "r²SCAN single points without a core hole and with each, in VASP, from a semilocal warm-up, 4 runs (170 to 171 atoms): 1,469 to 2,211 s each on 16 vCPUs (AMD EPYC).", "HSE06 single point without a core hole, in VASP, from a semilocal warm-up, 3 runs (170 to 171 atoms): 1,818 to 3,338 s each on 16 vCPUs (AMD EPYC, Intel Xeon).", "HSE06 single point with a core hole, in VASP, from a semilocal warm-up, 9 runs (170 to 171 atoms): 2,048 to 4,410 s each on 16 vCPUs (AMD EPYC, Intel Xeon).", "PBEsol single points without a core hole and with each, in VASP, from a semilocal warm-up, 4 runs (170 to 171 atoms): 679 to 1,467 s each on 16 vCPUs (AMD EPYC, Intel Xeon).", "PBEsol single point without a core hole, in VASP, from a semilocal warm-up (170 atoms): 371 s on 16 vCPUs (AMD EPYC)."]}